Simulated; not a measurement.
{"formula": "In2O(AsO4)", "space_group": "P-1", "property": "electric field gradients and quadrupole couplings", "method": {"name": "r²SCAN", "program": "dft", "known_error": "In our tests on 74 crystals, 83 quadrupole couplings of various elements lay typically 10% from the measured ones, and within 25% four times in five, though small ones can be far off."}, "notes": ["The gradients are for atoms at rest. Vzz is the tensor's principal value of largest size. A coupling is the size of eQVzz/h, for the isotope's tabulated quadrupole moment Q (Stone, IAEA, INDC(NDS)-0833, 2021). A site's number counts its element's sites in the structure's order.", "Spin–orbit coupling is left out, which can move the gradients at and beside In. In our tests it moved some heavy elements' by next to nothing, and Bi's in Bi₂Se₃ by over half.", "The remaining notes are on the crystal's structure and ground state.", "The gap of an oxide of Zn, Cd, In or tetravalent Sn in r²SCAN is often half the real one."], "caution": "Some of these results are doubtful; see the notes after them.", "values": {"sites": {"In1": {"Vzz_1e21_V_per_m2": -17.9, "asymmetry": 0.67, "isotope": "115In", "quadrupole_coupling_size_MHz": 335, "highest_NQR_line_MHz": 53.7}, "In2": {"Vzz_1e21_V_per_m2": 4.42, "asymmetry": 0.86, "isotope": "115In", "quadrupole_coupling_size_MHz": 82.5, "highest_NQR_line_MHz": 12.9}, "As": {"Vzz_1e21_V_per_m2": 2.57, "asymmetry": 0.74, "Vzz_axis": "at 86° to its shortest bond (to O)", "isotope": "75As", "quadrupole_coupling_size_MHz": 19.3, "highest_NQR_line_MHz": 10.5}, "O1": {"Vzz_1e21_V_per_m2": 13.3, "asymmetry": 0.48, "isotope": "17O", "quadrupole_coupling_size_MHz": 8.23, "highest_NQR_line_MHz": 2.37}, "O2": {"Vzz_1e21_V_per_m2": 11.9, "asymmetry": 0.68, "isotope": "17O", "quadrupole_coupling_size_MHz": 7.34, "highest_NQR_line_MHz": 2.05}, "O3": {"Vzz_1e21_V_per_m2": 2.79, "asymmetry": 0.28, "isotope": "17O", "quadrupole_coupling_size_MHz": 1.73, "highest_NQR_line_MHz": 0.51}, "O4": {"Vzz_1e21_V_per_m2": 13.7, "asymmetry": 0.45, "isotope": "17O", "quadrupole_coupling_size_MHz": 8.49, "highest_NQR_line_MHz": 2.46}, "O5": {"Vzz_1e21_V_per_m2": 12.4, "asymmetry": 0.46, "isotope": "17O", "quadrupole_coupling_size_MHz": 7.69, "highest_NQR_line_MHz": 2.22}}}, "structure": {"cell": {"a": 5.326, "b": 6.494, "c": 6.962, "alpha": 107.34, "beta": 109.08, "gamma": 95.24}, "sites": [["In", "2i", 0.0642, 0.2852, 0.0115], ["In", "2i", 0.3373, 0.8735, 0.7398], ["As", "2i", 0.3359, 0.3201, 0.6011], ["O", "2i", 0.0846, 0.3081, 0.3714], ["O", "2i", 0.1981, 0.1679, 0.7168], ["O", "2i", 0.2557, 0.9842, 0.038], ["O", "2i", 0.3954, 0.7726, 0.4395], ["O", "2i", 0.4597, 0.5787, 0.7874]], "relaxed_in": "r²SCAN", "starting_structure": "a guess, made by putting other elements into another crystal's structure, and relaxing or resizing it with learned potentials"}, "ground_state": {"method": "r²SCAN", "program": "dft", "energy_above_hull_meV_per_atom": 62, "magnetic_order": "none"}, "notes_on_the_results": {"notes": ["By Löwdin's projections, As's p orbital along the axis of Vzz holds 0.67 electrons, and the two across it 0.66 each on average. These counts move charge from anions to cations, so they compare only between sites with like neighbours, and to about 0.03 electron. In our tests an imbalance of under 0.2 electron followed the gradient poorly.", "Where the asymmetry is near 1, Vzz's sign and axis say little."]}, "run_times": {"this_property": ["r²SCAN single point with electric field gradients (16 atoms, 200 k-points): 12 s on 16 vCPUs (AMD EPYC).", "r²SCAN single point (16 atoms, 200 k-points): 14 s on 16 vCPUs (AMD EPYC).", "Together these used 6.9 vCPU-minutes."]}}